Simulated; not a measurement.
{"formula": "AgNiCoF6", "space_group": "C2/c", "property": "electric field gradients and quadrupole couplings", "method": {"name": "r²SCAN+U (U = 2.4 eV on Ni and 2.3 eV on Co)", "program": "our DFT code", "known_error": "In our tests on 74 crystals, none a known magnet or with a U, 83 quadrupole couplings lay typically 10% from the measured ones, but small ones can be far off, and in four salts with nearly degenerate d orbitals Fe's Mössbauer splittings were mostly 1.6 to 3 times too large."}, "notes": ["The gradients are for atoms at rest. Vzz is the tensor's principal value of largest size. A coupling is the size of eQVzz/h, for the isotope's tabulated quadrupole moment Q (Stone, IAEA, INDC(NDS)-0833, 2021). A site's number counts its element's sites in the structure's order.", "The gradient at Ni is less sure than the known error says. In our repeats of gradients over 0.3 × 10²¹ V/m² that passed our other checks, our DFT code's and VASP's sizes differed by over a quarter at 17 of 48 sites of Ni and 12 of 44 of Ir, against 4% of all others.", "The gradients are those of the magnetic state, whose order, uneven filling of the orbitals or slight distortion can give a site a gradient or an asymmetry that the structure's symmetry forbids. Where it makes a site's atoms differ, the largest is given. An NQR line leaves out the hyperfine field of that order, which would split it.", "The remaining notes are on the crystal's structure and ground state.", "The crystal's structure is within 0.1 Å of space group P-31c.", "In our tests on five chlorides and bromides, the gap in r²SCAN with a U was up to 1.5 eV too narrow. We have tested no fluoride, whose gap may be several eV too narrow.", "r²SCAN+U can choose the wrong magnetic order, or give one to a crystal that really has none.", "With a U, an order of the d orbitals can distort a crystal far more than it really does."], "caution": "Some of these results are doubtful; see the notes after them.", "structure": {"cell": {"a": 5.242, "b": 9.094, "c": 10.004, "beta": 90.52}, "sites": [["Ag", "4a", 0, 0, 0], ["Ni", "4e", 0, 0.3301, 0.25], ["Co", "4e", 0, 0.6653, 0.25], ["F", "8f", 0.1343, 0.4963, 0.8537], ["F", "8f", 0.1761, 0.1882, 0.8547], ["F", "8f", 0.1912, 0.1803, 0.3569]], "relaxed_in": "r²SCAN+U (U = 2.4 eV on Ni and 2.3 eV on Co)", "starting_structure": "a calculated one from the Alexandria database"}, "values": {"sites": {"Ag": {"Vzz_1e21_V_per_m2": 1.51, "asymmetry": 0.9}, "Ni": {"Vzz_1e21_V_per_m2": 0.56, "asymmetry": 0.35, "isotope": "61Ni", "quadrupole_coupling_size_MHz": 2.21, "highest_NQR_line_MHz": 1.13}, "Co": {"Vzz_1e21_V_per_m2": 17.9, "asymmetry": 0.81, "Vzz_axis": "along b", "isotope": "59Co", "quadrupole_coupling_size_MHz": 182, "highest_NQR_line_MHz": 36.3}, "F1": {"Vzz_1e21_V_per_m2": -8.25, "asymmetry": 0.44}, "F2": {"Vzz_1e21_V_per_m2": -7.12, "asymmetry": 0.56}, "F3": {"Vzz_1e21_V_per_m2": -8.03, "asymmetry": 0.35}}}, "ground_state": {"method": "r²SCAN+U", "program": "our DFT code", "energy_above_hull_meV_per_atom": 35, "magnetic_order": "antiferromagnetic"}, "notes_on_the_results": {"notes": ["By Löwdin's projections, Co's d orbitals hold 6.77 electrons, and dxy + dx²−y² − (dxz + dyz)/2 − dz² is +0.62, with z along the axis of Vzz. These counts move charge from anions to cations, so they compare only between sites with like neighbours, and to about 0.03 electron. A positive imbalance makes Vzz more positive, but uneven p orbitals, which aren't counted, often outweigh it.", "Where the asymmetry is near 1, Vzz's sign and axis say little.", "The remaining notes are on the crystal's structure and ground state.", "The crystal's relaxation began in space group P-31c with 18 atoms in the primitive cell, and didn't keep that symmetry.", "The electrons with a U may settle in several states, and this is the lowest that a search found in this cell."]}, "run_times": {"this_property": ["Our DFT code, r²SCAN+U single point with electric field gradients (36 atoms, 96 k-points, spin-polarised): 66 s on 16 vCPUs (AMD EPYC).", "Our DFT code, r²SCAN+U single point (36 atoms, 96 k-points, spin-polarised): 1.8 min on 16 vCPUs (AMD EPYC).", "Together these used 46 vCPU-minutes."]}}